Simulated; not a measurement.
{"material": "amorphous Sn₄₆Ga₃₅Zn₁₉ oxide", "nominal_atomic_percent": {"Ga": 13.28, "O": 62.05, "Sn": 17.46, "Zn": 7.21}, "how_its_cells_were_made": "The learned potential PET-MAD-S 1.6 cooled 6 melts of about 102 atoms (starting temperature 3200 to 3800 K) at 71 to 84 K/ps, with its pressure corrected to DFT's, to 45% of their starting temperature, and then to 300 K in a few ps. VASP, in r²SCAN+rVV10 without spin, then relaxed each glass's atoms and volume at 0 K. Springs kept the hot anions from pairing. So fast a quench leaves more disorder than a real glass has, and the composition may really crystallise or unmix.", "cells": 6, "density": {"method": "The volume that VASP's r²SCAN+rVV10 gave after the learned potential's quench.", "known_error": "It was 4% from the measured density (root mean square) in 45 oxide glasses and dense films.", "g_per_cm3": 6.07}, "thermal_conductivity": {"method": "Calculated by the harmonic theory of Allen and Feldman, in r²SCAN+rVV10 without spin, by our plane-wave PAW DFT code. That relaxed each cell's atoms again at its volume, to 0.003 eV/Å, and found its force constants by perturbation theory, at 500 eV and Γ. They were interpolated to 4×4×4 wavevectors, with the long-ranged forces of the Born charges. A mode's diffusivity sums its couplings to the others by the heat flux, and we gave that sum's delta function a Gaussian's standard deviation of 1 to 1.1 meV, which is four spacings of the lower half of the modes. The modes have Bose–Einstein statistics, and the structure is frozen at every temperature. Anharmonicity, the long free paths of sound waves, any electrons' heat and a film's interfaces are left out.", "known_error": "It usually reads low, and it failed its check on films. For about 55 bulk oxide glasses at room temperature, it gave a median 0.8 of the measured value, and 0.65 to 1.1 for eight in ten. About a quarter of those were measured as diffusivities, which we multiplied by our own heat capacities. For 19 oxide and nitride films the median was 0.8 too, but that range was 0.5 to 1.6, and it predicted the changes between one laboratory's films no better than assuming none. In–Zn and In–Ga–Zn oxides read 0.45 to 0.75, and no oxide of Hf or Zr could be checked. Other temperatures are nearly unchecked, and the cold values can be much lower still, as Si₃N₄'s was at 100 K.", "numerical_tests": "In tests on three to fourteen oxide cells each, other k-points, a higher cutoff or HSE06 moved the value at 300 K by under 2%. Twice the atoms moved Al₂O₃'s by 2%, and SiO₂'s by −1 ± 8%. VASP's force constants, with our own sum, agreed within 3% in two cells.", "at_300_k_w_per_m_k": 0.856, "its_standard_error_over_the_cells": 0.01, "by_cell_at_300_k_w_per_m_k": {"1": 0.848, "2": 0.83, "3": 0.876, "4": 0.857, "5": 0.834, "6": 0.894}, "thermal_diffusivity_at_300_k_mm2_per_s": 0.333, "by_temperature_w_per_m_k": {"100 K": 0.462, "150 K": 0.621, "200 K": 0.729, "250 K": 0.804, "300 K": 0.856, "400 K": 0.921, "500 K": 0.956, "600 K": 0.977}}, "minimum_thermal_conductivity": {"method": "Cahill and Pohl's formula, for comparison, with the speeds of sound from Voigt's averages of VASP's r²SCAN+rVV10 elastic constants. For those a learned potential proposed how the ions follow a strain.", "known_error": "For about 75 oxides and nitrides, the value at 300 K was a median 1.0 times the measured one, and 0.7 to 1.6 for eight in ten. Such cells' Young's moduli average about a fifth under the measured ones, so the speeds are probably a tenth low.", "longitudinal_and_transverse_speeds_km_per_s": [5.48, 2.84], "at_300_k_w_per_m_k": 1.0, "at_high_temperature_w_per_m_k": 1.2}, "thermodynamics": {"method": "Our harmonic sums over the same r²SCAN+rVV10 modes of our DFT code, at constant volume.", "known_error": "They weren't checked against measurements. They leave out anharmonicity, expansion, the glass transition and the configurational entropy.", "heat_capacity_j_per_g_k": {"100 K": 0.178, "150 K": 0.266, "200 K": 0.334, "250 K": 0.385, "300 K": 0.423, "400 K": 0.471, "500 K": 0.499, "600 K": 0.515}, "vibrational_entropy_at_300_k_j_per_k_and_mole_of_atoms": 19.9, "zero_point_energy_mev_per_atom": 68.0}, "vibrations": {"method": "Our sums over the same harmonic r²SCAN+rVV10 modes and Allen–Feldman diffusivities of our DFT code, with the cells pooled. A participation ratio is 1 where all atoms share a mode's energy equally.", "known_error": "They weren't checked against measurements. In four cells of various glasses, VASP's wavenumbers agreed within about 5 cm⁻¹ (root mean square). So small a cell describes the lowest band poorly, and overstates a localised mode's participation ratio.", "columns": ["per cent of the modes", "their mean diffusivity in mm²/s", "per cent of the conductivity at 300 K", "their mean participation ratio at Γ", "per cent of the infrared intensity at Γ, by the Born charges of every cell"], "by_wavenumber_per_cm": {"0 to 50": [1.2, 1.045, 5.1, 0.14, 0.2], "50 to 100": [7.1, 0.514, 14.4, 0.27, 0.9], "100 to 150": [10.5, 0.435, 17.5, 0.32, 1.7], "150 to 200": [10.0, 0.409, 15.3, 0.39, 3.7], "200 to 250": [9.3, 0.368, 12.4, 0.41, 6.5], "250 to 300": [8.3, 0.296, 8.5, 0.42, 7.5], "300 to 350": [7.0, 0.231, 5.2, 0.37, 8.2], "350 to 400": [5.4, 0.2, 3.3, 0.27, 9.2], "400 to 450": [5.5, 0.208, 3.2, 0.25, 11.2], "450 to 500": [5.9, 0.25, 3.9, 0.26, 12.5], "500 to 550": [5.9, 0.24, 3.4, 0.25, 10.8], "550 to 600": [5.5, 0.227, 2.7, 0.23, 9.1], "600 to 650": [5.0, 0.212, 2.1, 0.21, 6.6], "650 to 700": [4.5, 0.188, 1.5, 0.18, 5.0], "700 to 750": [4.5, 0.145, 1.0, 0.14, 3.7], "750 to 800": [3.2, 0.082, 0.4, 0.08, 2.4], "800 to 850": [0.9, 0.012, 0.0, 0.02, 0.6], "850 to 900": [0.1, 0.009, 0.0, 0.02, 0.2], "900 to 950": [0.1, 0.008, 0.0, 0.01, 0.1]}}, "dielectric_response": {"method": "Perturbation theory in r²SCAN+rVV10 by our DFT code, on a shifted 2×2×2 mesh, with the ions' part from the harmonic modes at Γ. One soft mode can dominate that part in a cell, so these are medians over every cell.", "known_error": "These weren't themselves checked against measurements. In 356 oxide cells both constants were a median 2% above those of a method in VASP, whose static constant erred by about 25% against measured oxides. That one was 1.6 to 1.8 times too high for five of nine films with much La or Zr, and only 0.4 to 0.6 of the four highest measured constants, those of Nb₂O₅, SrTa₂O₆, LaLuO₃ and a bismuth borate.", "electronic_dielectric_constant": 4.08, "static_dielectric_constant": 13.7, "mean_born_charges_e": {"Ga": 3.05, "O": -2.05, "Sn": 4.04, "Zn": 2.21}}, "run_times": ["r²SCAN+rVV10 relaxation, perturbation theory with a field and Allen–Feldman sums in our DFT code, 6 runs (97 to 105 atoms): 604 to 805 s each on 16 vCPUs (AMD EPYC)."]}